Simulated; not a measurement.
{"formula": "C8H6O4S2W", "space_group": "P-1", "property": "refractive index and optical absorption", "method": {"name": "r²SCAN+rVV10 by independent particles, moved to HSE06's gap, without excitons, local fields, phonons or spin–orbit coupling", "program": "dft", "known_error": "In our tests on three crystals of molecules or rare-gas atoms the refractive index was 6 to 9% too high, partly because their relaxed cells are denser than the measured ones."}, "notes": ["If p, d or f levels of W form a band edge, spin–orbit coupling mixes them, which can brighten a weak or forbidden transition, though not one that parity forbids, and can shrink the spread between polarisations.", "The onsets rest on HSE06's gap, which is too narrow in such crystals, and leave out excitons, which lower a real edge and so take back much of that error, or reverse it. In our two tests, that gap lay 0.3 and 0.4 eV above the measured edge of absorption."], "caution": "The crystal's structure or ground state is in some doubt; see the notes after the results.", "values": {"refractive_index_at_long_wavelengths": 2.08, "electronic_permittivity": 4.31, "refractive_index_at_589_nm": 2.28, "refractive_index_at_589_nm_by_polarisation": {"nearly perpendicular to the ac plane": 2.08, "at 11° from a": 2.26, "at 9° from c": 2.49}, "birefringence_at_long_wavelengths": 0.22, "birefringence_at_589_nm": 0.417, "abbe_number": null, "onset_of_direct_absorption_at_1_per_μm_eV": 2.53, "onset_above_band_gap_eV": 0.0, "onset_of_direct_absorption_at_10_per_μm_eV": 2.66, "direct_absorption_at_589_nm_per_μm": 0, "efficiency_of_an_ideal_solar_cell_0.5_μm_thick_by_direct_absorption_percent": 11.9}, "structure": {"cell": {"a": 6.827, "b": 7.483, "c": 12.104, "alpha": 95.04, "beta": 97.68, "gamma": 115.45}, "sites": [["W", "2i", -0.0014, 0.194, 0.2153], ["H", "2i", 0.1041, 0.3011, 0.6788], ["H", "2i", 0.1705, 0.6264, 0.3753], ["H", "2i", 0.2476, 0.171, 0.63], ["H", "2i", 0.3164, 0.8913, 0.4017], ["H", "2i", 0.3542, 0.4316, 0.6315], ["H", "2i", 0.414, 0.7467, 0.4793], ["C", "2i", 0.0782, 0.2559, 0.4983], ["C", "2i", 0.1066, 0.6377, 0.8756], ["C", "2i", 0.1311, 0.7638, 0.5286], ["C", "2i", 0.1247, 0.0049, 0.1684], ["C", "2i", 0.2017, 0.2916, 0.6164], ["C", "2i", 0.2566, 0.0163, 0.9001], ["C", "2i", 0.2658, 0.7565, 0.4415], ["C", "2i", 0.2775, 0.3803, 0.1668], ["O", "2i", 0.1587, 0.5362, 0.9245], ["O", "2i", 0.1918, 0.8937, 0.1433], ["O", "2i", 0.3984, 0.1399, 0.9653], ["O", "2i", 0.4366, 0.4936, 0.1434], ["S", "2i", 0.2226, 0.2438, 0.3936], ["S", "2i", 0.2558, 0.8022, 0.6688]], "relaxed_in": "r²SCAN+rVV10", "starting_structure": "a measured one from the Crystallography Open Database"}, "ground_state": {"method": "r²SCAN+rVV10", "program": "dft", "energy_above_hull_meV_per_atom": 344, "magnetic_order": "none"}, "notes_on_the_results": {"notes": ["Every transition is moved up by 0.55 eV, which makes the least direct gap 2.53 eV, as in HSE06. That is also its band gap.", "The transition across r²SCAN+rVV10's least direct gap, at Γ, is weak: its Kane energy 2|p|²/m is 0.60 eV, as a mean over polarisations. The first transition at that point whose mean Kane energy is 1 eV or more lies 1.35 eV higher.", "Some polarisation reaches 1 per μm at 2.53 eV, and at 3.12 eV all of them do, a spread of 0.59 eV. The first polarisation lies at 11° from c and the last at 15° from a, 87° apart.", "Up to 10 eV, the mean ε₂, smoothed by 0.1 eV, has 9 peaks, of which the lowest in energy and the most prominent are 4.2 at 3.2 eV, 5.6 at 4.9 eV, 5.5 at 5.9 eV and 3.4 at 6.7 eV.", "The mean index rises by 0.4903 from 656 to 486 nm, for an Abbe number of 2.6, which doesn't count, since the crystal absorbs at or near those wavelengths.", "Sunlight (AM1.5G) offers 5.9 mA/cm² above the band gap of 2.53 eV, of which a film 500 nm thick on a mirror, with no reflection at its front, absorbs 5.8. With only the radiative loss of a perfect absorber with that gap, a film's efficiency would be 11.9%.", "The remaining notes are on the crystal's structure and ground state.", "In our tests on crystals of molecules, so narrow a gap in r²SCAN+rVV10 was typically 25 to 40% narrower than HSE06's."]}, "run_times": {"this_property": ["HSE06 single point with band energies (42 atoms, 18 k-points, bands at 7 k-points): 64 s on 32 vCPUs (Intel Xeon).", "r²SCAN+rVV10 single point with independent-particle optics (42 atoms, 32 k-points, 218 bands, k·p interpolation between the k-points): 1.9 min on 16 vCPUs (Intel Xeon).", "r²SCAN+rVV10 single point with independent-particle optics (42 atoms, 32 k-points, 1 k-point for the optics, 69 empty bands): 34 s on 16 vCPUs (Intel Xeon).", "Together these used 73 vCPU-minutes."]}}